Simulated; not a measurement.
{"formula": "C10H22O2Sn", "space_group": "P-1", "property": "band gap", "method": {"name": "HSE06, without phonons or spin–orbit coupling, but for the values that name the coupling", "program": "dft"}, "notes": ["The change that spin–orbit coupling makes to the gap is from HSE06 made self-consistent with it.", "Coordinates of k are in the reciprocal axes of the conventional cell."], "values": {"band_gap_eV": 4.41, "gap_type": "direct", "valence_top_at": "zone-boundary point k = (0, 0.5, 0.5)", "conduction_bottom_at": "zone-boundary point k = (0, 0.5, 0.5)", "least_direct_gap_eV": 4.41, "band_gap_with_spin_orbit_eV": 4.39, "least_direct_gap_with_spin_orbit_eV": 4.39}, "structure": {"cell": {"a": 6.07, "b": 9.339, "c": 10.991, "alpha": 73.75, "beta": 81.71, "gamma": 84.14}, "sites": [["Sn", "2i", 0.2408, 0.105, 0.4725], ["H", "2i", 0.0025, 0.1338, 0.0061], ["H", "2i", -0.0006, 0.9961, 0.8424], ["H", "2i", 0.1457, 0.5966, 1.0056], ["H", "2i", 0.1554, 0.7147, 0.6562], ["H", "2i", 0.1904, 0.5341, 0.8659], ["H", "2i", 0.2025, 0.6037, 0.3109], ["H", "2i", 0.1916, 0.8148, 0.3971], ["H", "2i", 0.194, 0.3581, 0.196], ["H", "2i", 0.1894, 0.1785, 0.72], ["H", "2i", 0.243, 0.3074, 0.0505], ["H", "2i", 0.189, 0.3263, 0.7908], ["H", "2i", 0.2539, 0.9134, 0.8986], ["H", "2i", 0.251, 0.8483, 0.1532], ["H", "2i", 0.2217, 0.3636, 0.6223], ["H", "2i", 0.2809, 0.1711, 0.195], ["H", "2i", 0.3446, 0.8262, 0.6911], ["H", "2i", 0.3804, 0.6511, 0.8923], ["H", "2i", 0.429, 0.5085, 0.392], ["H", "2i", 0.4003, 0.7132, 0.4901], ["H", "2i", 0.4477, 0.5464, 0.2243], ["H", "2i", 0.4637, 0.9627, 0.1564], ["H", "2i", 0.5239, 0.8159, 0.0817], ["C", "2i", 0.0666, 0.7672, 0.8356], ["C", "2i", 0.0808, 0.8933, 0.8961], ["C", "2i", 0.1667, 0.8102, 0.695], ["C", "2i", 0.1767, 0.2696, 0.1513], ["C", "2i", 0.204, 0.6291, 0.9036], ["C", "2i", 0.2649, 0.2831, 0.7104], ["C", "2i", 0.3846, 0.5913, 0.3053], ["C", "2i", 0.3724, 0.8007, 0.4019], ["C", "2i", 0.4274, 0.8486, 0.1628], ["C", "2i", 0.4824, 0.7414, 0.2889], ["O", "2i", 0.0624, 0.941, 0.6181], ["O", "2i", 0.4508, 0.937, 0.4072]], "relaxed_in": "r²SCAN+rVV10", "starting_structure": "a measured one from the Crystallography Open Database"}, "ground_state": {"method": "r²SCAN+rVV10", "program": "dft", "energy_above_hull_meV_per_atom": 85, "band_gap_eV": 3.73, "band_gap_with_spin_orbit_eV": 3.71, "magnetic_order": "none"}, "notes_on_the_results": {"notes": ["The conduction bands are as low at a point near k = (−0.04, 0.23, 0.45), to within 0.01 eV.", "The remaining notes are on the crystal's structure and ground state.", "Its volume ends 5% smaller than in the measured structure from which it began. The calculation leaves out thermal and zero-point expansion."], "on_the_method": {"known_error": "In our tests on crystals other than halides to which it gave 4 to 6 eV, HSE06 missed 14 measured band gaps by 0.4 eV on average, nearly always too narrow, and 28 edges of absorption by as much, either way."}}, "run_times": {"this_property": ["HSE06 single point with band energies, 2 runs (70 atoms): 39 s (8 k-points, bands at 1 k-point) and 44 s (12 k-points, bands at 7 k-points) on 16 vCPUs (AMD EPYC).", "HSE06+SOC single point with band energies (70 atoms, 8 k-points, bands at 1 k-point): 2.8 min on 32 vCPUs (AMD EPYC).", "Together these used 1.8 vCPU-hours."]}}